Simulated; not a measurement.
{"defect": "Si in place of Hf", "place": "6.2 Å into the amorphous HfO₂ from interface 1, amorphous In₃GaZn₂O₈ under amorphous HfO₂", "stack": "amorphous HfO₂ on amorphous In₃GaZn₂O₈", "series": ["Si on the Hf site of amorphous HfO₂ in a stack of amorphous HfO₂ on amorphous In₃GaZn₂O₈, by its depth at interface 1, amorphous In₃GaZn₂O₈ under amorphous HfO₂"], "model": "The clean cell has 260 atoms and is 11.0 × 11.0 Å in the plane. It repeats 14 Å of amorphous In₃GaZn₂O₈ and 12 Å of amorphous HfO₂, with no vacuum. The periodic stack has 14 Å of amorphous In₃GaZn₂O₈ and 12 Å of amorphous HfO₂, with two abrupt interfaces and no hydrogen. Both glasses were melted and quenched together, with walls to keep their cations from mixing, on the learned potential NEP89, and then annealed on the learned potential PET-MAD, while a restraint kept the layers from polarising along the normal. This one was chosen from 8 that r²SCAN relaxed, by their energies, gaps, built-in fields and odd coordinations. It was quenched as InGaZnO₄, and In then replaced half of the Ga, evenly in depth and on the sites with more neighbours. r²SCAN aged it by keeping whichever of 812 local disturbances lowered it, and relaxed its atoms and its period at a fixed area. The glass rearranged on that replacement, with atoms moving by up to 2.3 Å, so a site may have other neighbours than in the InGaZnO₄ stack. The disorder of so small a cell leaves a built-in field of about 0.4 V/nm in the amorphous In₃GaZn₂O₈, in r²SCAN. It is one model of many possible local structures.", "method": "Plane-wave PAW DFT in our DFT code, with waves that fade out about a cutoff of 510 eV and end at 561, the one k-point (¼, ¼, ¼) and 0.01 eV of Gaussian smearing. The meta-GGA r²SCAN and the screened hybrid HSE06 each relaxed all the atoms, at a fixed lattice. The learned potential PET-MAD, which knows no charge, relaxed 50 starts near this site and proposed 20 forms. Rough neutral single points, and then the relaxed states' orbitals, suggested which charges could be stable with the Fermi level between about -0.5 and 3.9 eV on HSE06's scale below. No charge past ±4 was tried, nor past ±2 in a cell that differs from the clean one only by an O atom or an added H. r²SCAN relaxed the likeliest forms, and some that were built by rule, with the charge 0 or −1. In each charge that it held, it also relaxed any new form among the lowest two that another learned potential found from those forms and 32 or more distortions. That search had two rounds, whose starts and forms are counted together, repeats included. The second had more and other distortions, and handed up to twice as many forms to r²SCAN. HSE06 relaxed the lowest of them and further starts, with the charge 0 or −1. Each charge's lowest state was then solved again, in every functional, with a free spin and a search for lower electronic states. A charge counts only if it stays at the defect. Its periodic images are removed by this study's own solution of Komsa and Pasquarello's model, with a Gaussian charge and a fitted dipole between layers of calculated permittivity, lined up at the far atoms. As a check, HSE06 relaxed each state again in a cell of twice the area, without that search. A layer's band edges are calculated apart, in the same functional on a k-mesh, and lined up by the potential at its inner atoms. They are the bulk material's, and lack a thin layer's confinement, though a monolayer's are those of the lone sheet. A crystal's have r²SCAN's shift from spin–orbit coupling, which nothing else has, and a glass's lie in the tails of its bands. No energy has vibrations or temperature.", "known_errors": "Against 10 measured levels of dangling bonds at Si and SiC under SiO₂, HSE06 was 0.58 eV off on average (28% of the gap). That failed our check, as it did no better between like cases than predicting no change. On Si its +1/0 levels were on average 0.31 eV too low (28%), and its 0/−1 levels 0.13 eV too high (12%). On SiC those of a C adatom over a second-layer C, which may not be the measured centre, were 2.01 eV too high (62%). Against 46 measured levels of main-group defects in bulk crystals, placed in the middle of such stacks' channels, HSE06 gave a value for 43, and was 0.13 eV off on average (7% of the gap). That missed our marks, but beat predicting no change between like cases. Against 24 measured levels of transition metals placed likewise, HSE06 was 0.18 eV off on average (13% of the gap). That passed our check. Against 9 measured levels in insulators, which are less surely assigned, HSE06 gave a value for 7, and was 0.54 eV off on average (8% of the insulator's calculated gap), mostly too low. That missed our marks, but beat predicting no change between like cases. Against 36 measured valence offsets at insulators, HSE06 was 0.73 eV off on average (36% of their size), mostly too low. That missed our marks, but beat predicting no change between like cases. HSE06's isotropic hyperfine couplings were a median of 22% from 9 measured ones. That missed our marks, but beat predicting no change between like cases. A 4×4 k-mesh moved r²SCAN's formation energies of seven defects by up to 0.03 eV (about 1%) in a stack on Si that is 12 Å wide, and a Si vacancy's by 0.18 eV (about 5%) in one of 11 Å. The search for forms had one round unless the method says two, and it can miss a lower one, above all in a glass. After one round, a harder search put some charge over 0.1 eV lower in r²SCAN in 18 of 70 random defects, by 0.55 eV on average (19% of those formation energies) and up to 1.3. After two, a third round did so in 8 of 50 others, by 0.47 eV on average (23% of those formation energies) and up to 1.0. A state with fewer than two unpaired electrons had our DFT code's light search for lower electronic states, and its standard one lowered none of 180 such states. In 139 defects, VASP's r²SCAN levels on the same structures differed by 0.02 eV on average (0.8% of the first layer's HSE06 gap).", "notes": ["None of the other charges that were tried gave HSE06 a deep level in that range. This cell can't show a shallow level.", "The defect may have further levels in its own layer's wider gap, since a charge whose orbital lies in the bands of amorphous In₃GaZn₂O₈ can't be kept on it here."], "conventions": "Edges, levels and orbitals count from each functional's own valence edge of amorphous In₃GaZn₂O₈, where that layer comes nearest to the defect. A formation energy has the Fermi level there, and exchanges atoms with Si and hcp Hf. A solid element has its r²SCAN structure, a dense k-mesh, and no spin unless it's Cr, Mn, Fe, Co or Ni. A hybrid's energy for a metal is a doubtful zero, as the program often warned there of an unstable state, and its search lowered Co and Ni by 0.1 to 0.3 eV an atom. Atoms keep their numbers in the clean stack. The near atoms' places count from the defect's centre, with z across the layers. Each is at its periodic image nearest that, so a bond may cross the cell's edge. An IAO charge is an atom's charge in our DFT code's intrinsic atomic orbitals.", "the_site_in_the_clean_stack_in_HSE06": {"atoms": [{"atom": "Hf180", "bonds_angstrom": ["O 1.966", "O 2.045", "O 2.059", "O 2.117", "O 2.205", "O 2.320"], "iao_charge": 1.55}]}, "band_edges_eV": {"HSE06": {"amorphous In₃GaZn₂O₈": {"valence": 0.0, "conduction": 2.26}, "amorphous HfO₂": {"valence": -0.48, "conduction": 5.08}}, "HISS": {"amorphous In₃GaZn₂O₈": {"valence": 0.0, "conduction": 3.19}, "amorphous HfO₂": {"valence": -0.51, "conduction": 5.84}}, "TASK": {"amorphous In₃GaZn₂O₈": {"valence": 0.0, "conduction": 2.07}, "amorphous HfO₂": {"valence": -0.66, "conduction": 4.66}}, "r²SCAN": {"amorphous In₃GaZn₂O₈": {"valence": 0.0, "conduction": 1.18}, "amorphous HfO₂": {"valence": -0.57, "conduction": 3.87}}}, "lowest held charges as the Fermi level rises through the gap of amorphous In₃GaZn₂O₈": {"HSE06": ["0"], "HISS": ["0"], "TASK": ["0"], "r²SCAN": ["0"]}, "charge_states": [{"charge": "0", "formation_energy_eV": {"HSE06": 2.95, "HISS": 3.13, "r²SCAN": 3.08}, "in_HSE06": {"net_spin_moment_mu_B": 0, "atoms": [{"atom": "Si261", "bonds_angstrom": {"O87": 1.635, "O199": 1.641, "O239": 1.66, "O246": 1.67}, "bond_angles_degrees": [103.9, 104.6, 106.5, 110.5, 111.2, 119.2], "iao_charge": 1.7}, {"atom": "Hf158", "bonds_angstrom": {"O194": 2.027, "O226": 2.035, "O258": 2.086, "O223": 2.108, "O241": 2.219, "O100": 2.257}, "iao_charge": 1.6, "iao_charge_in_the_clean_stack": 1.59}, {"atom": "O219", "bonds_angstrom": {"Hf166": 2.08, "Hf162": 2.111, "Hf145": 2.134}, "bond_angles_degrees": [101.0, 101.5, 108.4], "iao_charge": -0.78, "iao_charge_in_the_clean_stack": -0.8}, {"atom": "Hf159", "bonds_angstrom": {"O64": 2.048, "O198": 2.05, "O131": 2.07, "O140": 2.134, "O129": 2.21, "O217": 2.222}, "iao_charge": 1.55, "iao_charge_in_the_clean_stack": 1.59}, {"atom": "O199", "bonds_angstrom": {"Si261": 1.641, "Hf175": 2.042}, "bond_angles_degrees": [125.9], "iao_charge": -0.89, "iao_charge_in_the_clean_stack": -0.78}, {"atom": "Hf170", "bonds_angstrom": {"O139": 1.984, "O72": 2.0, "O252": 2.054, "O137": 2.089, "O255": 2.094, "O229": 2.625}, "iao_charge": 1.57, "iao_charge_in_the_clean_stack": 1.55}, {"atom": "O239", "bonds_angstrom": {"Si261": 1.66, "Hf146": 2.148, "Hf168": 2.7}, "bond_angles_degrees": [94.3, 122.5, 131.0], "iao_charge": -0.91, "iao_charge_in_the_clean_stack": -0.82}], "new_bonds_angstrom": {"O64–Hf160": 2.43, "O87–Si261": 1.64, "O199–Si261": 1.64, "O239–Si261": 1.66, "O246–Si261": 1.67}, "broken_bonds_angstrom": {"Hf158–O219": 3.11, "Hf159–O199": 2.86, "Hf170–O239": 2.89}, "largest_move_of_a_host_atom_angstrom": {"within 5 Å": 0.68, "beyond": 0.34}, "included_correction_for_periodic_images_eV": 0.0, "near_atoms_angstrom": {"Si261": [0.0, 0.0, 0.0], "O87": [1.25, 0.32, 1.0], "O199": [-0.7, -1.33, 0.66], "O239": [0.72, -0.37, -1.45], "O246": [-1.15, 1.21, 0.05], "O64": [-1.96, -0.6, -1.93], "O139": [-0.06, 2.13, -2.41], "Hf142": [2.18, -0.87, 2.23], "O92": [0.92, 3.12, 0.01], "O183": [-1.77, 0.57, 2.68], "Hf175": [-2.07, -1.34, 2.17], "Hf146": [-0.35, -1.32, -3.06], "O217": [-3.2, -0.95, 0.34], "Hf160": [-3.23, 0.93, -0.54], "O198": [-0.79, -3.03, -1.99], "Hf159": [-2.58, -2.41, -1.21], "Hf167": [-0.7, 3.55, -1.02], "Hf170": [1.74, 1.74, -3.14], "Hf168": [3.05, -1.61, -2.01], "O255": [3.15, 0.31, -2.55], "O229": [-0.19, 0.37, -4.25], "O226": [-3.44, 2.3, 1.08], "O131": [-2.43, -3.87, 0.25], "Hf166": [1.48, 4.09, 1.57], "O194": [3.99, 2.46, 0.27], "O252": [3.28, 2.76, -2.24], "Hf162": [1.54, 2.29, 4.26], "O219": [2.84, 3.18, 2.85], "O241": [-5.17, 0.69, 0.44], "O140": [-4.63, -2.73, -0.71], "O129": [-3.59, -2.62, -3.16], "O72": [2.02, 1.18, -5.04], "O137": [1.51, 3.58, -4.1], "Hf158": [-5.41, 2.62, 1.5], "O100": [-5.31, 1.18, 3.24], "O223": [-5.33, 4.49, 0.51], "Hf145": [3.77, 4.7, 4.03], "O258": [5.46, 3.73, 3.27]}}, "change of HSE06's formation energy in a cell of twice the area, eV": -0.09, "higher_forms_without_the_electronic_search": {"r²SCAN": [{"eV_higher": 0.6, "net_spin_moment_mu_B": 0, "new_bonds_angstrom": {"O64–Hf160": 2.47, "O87–Si261": 1.61, "O92–Si261": 1.69, "Hf166–O254": 2.5, "O239–Si261": 1.65, "O246–Si261": 1.65}, "broken_bonds_angstrom": {"O129–Hf159": 3.16, "O140–Hf179": 2.94, "Hf158–O219": 3.25, "Hf166–O184": 2.99, "Hf168–O239": 2.83}}]}}], "to_add_to_HSE06's_formation_energies_eV": {"with Hf from amorphous HfO₂ that is in equilibrium with the element O": -10.39}, "charges_tried_and_not_held": {"HSE06": {"−1": "an electron lay in the stack's own empty states, wholly or in part"}, "r²SCAN": {"−1": "an electron lay in the stack's own empty states, wholly or in part"}}, "agreement_of_the_functionals": {"formation_energies_of_one_sign": "1 of 1"}, "run_times": ["r²SCAN relaxation in our DFT code (260 atoms): 135 s on 16 vCPUs (AMD EPYC).", "search of the defect's forms with the learned potential PET-MAD, 2 runs (260 atoms): 231 to 369 s each on 16 vCPUs (AMD EPYC).", "r²SCAN single point with a search for lower states in our DFT code (260 atoms): 209 s on 32 vCPUs (AMD EPYC).", "r²SCAN rough single points on the proposed forms in our DFT code, 3 runs (260 atoms): 118 to 250 s each on 16 vCPUs (Intel Xeon 6975P-C).", "r²SCAN relaxation in our DFT code, 11 runs (260 atoms): 15 to 25 s each on one H100.", "relaxations with a learned potential, and not DFT, 2 runs (260 atoms): 11 to 20 s each on one shared H100.", "r²SCAN single point with a search for lower states in our DFT code (260 atoms): 19 s on one H100.", "HSE06 relaxation in our DFT code (260 atoms): 35 s on one H200.", "HSE06 single point with a search for lower states in our DFT code (260 atoms): 1,199 s on 32 vCPUs (AMD EPYC).", "HSE06 relaxation in our DFT code, 4 runs (260 to 520 atoms): 37 to 76 s each on one H100.", "HSE06 single point with a search for lower states in our DFT code (260 atoms): 65 s on one H100.", "HISS single point with a search for lower states in our DFT code (260 atoms): 84 s on one H100.", "HISS single point with a search for lower states in our DFT code (260 atoms): 1,479 s on 32 vCPUs (AMD EPYC).", "TASK single point with a search for lower states in our DFT code (260 atoms): 20 s on one H100.", "TASK single point with a search for lower states in our DFT code (260 atoms): 177 s on 32 vCPUs (AMD EPYC)."]}